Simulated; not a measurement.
{"formula": "LaCuZr2N4", "space_group": "Cmcm", "property": "surface energy and band edges", "of": {"face": "(0 0 1)", "terminations": ["LaCuN, with N at 1.61 Å beneath it as cut", "N, with Zr at 0.57 Å beneath it as cut"]}, "method": {"name": "r²SCAN on a slab", "program": "dft"}, "notes": ["The slab's two sides differ, so its energy and stress are their means, and any pair of numbers is in the order of the terminations.", "The slab is bare and stoichiometric. A learned potential (PET-OMat) chose its cut."], "caution": "Some of these results are doubtful; see the notes after them.", "values": {"mean_surface_energy_J_per_m2": null, "ionisation_energy_eV": null, "electron_affinity_eV": null}, "structure": {"cell": {"a": 3.328, "b": 11.035, "c": 11.243}, "sites": [["La", "4c", 0, 0.1023, 0.25], ["Cu", "4c", 0, 0.838, 0.25], ["Zr", "8f", 0, 0.3655, 0.0555], ["N", "4a", 0, 0, 0], ["N", "4c", 0, 0.4424, 0.25], ["N", "8f", 0, 0.264, 0.6066]], "relaxed_in": "r²SCAN", "starting_structure": "a calculated one from the Alexandria database", "slab": {"atoms": 32, "thickness_A": 22.5, "surface_cell": {"a": 3.33, "b": 5.76, "gamma": 73.2}}}, "ground_state": {"method": "r²SCAN", "program": "dft", "energy_above_hull_meV_per_atom": 0, "magnetic_order": "none"}, "notes_on_the_results": {"notes": ["As cut, the slab seems to have an electric field inside, from a polar cut or from charge that passes between its sides, and it wasn't relaxed. Another termination of this face needn't have one. Such a field tilts a slab's levels, and makes its energy depend on its thickness. So its figures are unreliable, and none is given as a value.", "The cut breaks 16.3 La–N (2.75 to 3.03 Å), 5.4 Cu–N (1.97 Å) and 5.4 Zr–N (2.35 Å) bonds per nm², besides 27.2 La–Zr (3.64 to 3.83 Å) and 10.9 Cu–Zr (2.76 Å) contacts, for the two new faces together.", "The remaining notes are on the crystal's structure and ground state.", "In r²SCAN, a gap as narrow as this crystal's is often half the real one, or less."], "on_the_method": {"known_error": "None applies, since it gives no value."}}, "run_times": {"this_property": ["The learned potential PET-OMat, first guess at the structure, which DFT may not use (16 atoms): 9 s on 4 vCPUs (AMD EPYC).", "The learned potential PET-OMat, screening and relaxations of candidate slabs, 3 runs (at most 128 atoms): from 51 s (1 face) to 8.0 min (13 faces) on 16 vCPUs (AMD EPYC), summing to 10 min.", "r²SCAN relaxation in a fixed cell, 6 runs (cell with vacuum): from 16 s (32 atoms, 14 k-points, 6 steps) to 4.5 min (176 atoms, 4 k-points, 7 steps) on 16 vCPUs, summing to 10 min.", "r²SCAN single point, 13 runs: from 9 s (32 atoms, 81 k-points) to 2.6 min (128 atoms, 12 k-points, cell with vacuum) on 16 vCPUs, summing to 14 min.", "r²SCAN single point, 3 runs: from 26 s (16 atoms, 135 k-points) to 49 s (32 atoms, 10 k-points, cell with vacuum) on 4 vCPUs (Intel Xeon), summing to 1.8 min.", "r²SCAN single point with band energies, 3 runs (cell with vacuum): from 85 s (64 atoms, 27 k-points, bands at 23 k-points) to 9.7 min (176 atoms, 9 k-points, bands at 12 k-points) on 16 vCPUs, summing to 13 min.", "r²SCAN single point with band energies (16 atoms, 96 k-points, bands at 1 k-point): 21 s on 4 vCPUs (Intel Xeon).", "HSE06 single point with band energies (16 atoms, 96 k-points, bands at 3 k-points): 44 s on 16 vCPUs (AMD EPYC).", "HSE06 single point (16 atoms, 96 k-points): 1.9 min on 16 vCPUs (AMD EPYC).", "HSE06 single point, 3 runs (cell with vacuum): from 89 s (32 atoms, 10 k-points) to 9.3 min (80 atoms, 6 k-points) on 16 vCPUs, summing to 15 min.", "Together these used 17 vCPU-hours.", "These runs were for 4 cuts of its faces together."]}}